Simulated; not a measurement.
{"formula": "Ca2CoRh2Ir2B4", "space_group": "Fmmm", "property": "Bader charges", "method": {"name": "r²SCAN, with Bader's analysis of the density", "program": "our DFT code", "known_error": "In our tests on over 100 crystals, our DFT code's and VASP's mean charges of an element differed by 0.01 e in the median, and by about 0.3 e at most, in perchlorates, where our DFT code's match a calculation with all the electrons."}, "notes": ["A Bader charge is not an oxidation state: in a salt it's usually smaller, and in an alloy it also counts how the atoms share the space.", "Our own script averages the atoms' charges, and gives any maximum of the density on a bond between two like atoms of a non-metal or metalloid to those atoms.", "Electrons between the atoms, as in an electride, count as an atom's unless the density has a maximum there.", "The values leave out spin–orbit coupling.", "The remaining notes are on the crystal's structure and ground state.", "r²SCAN puts the magnetic metals Cr, Fe and Co too low in energy beside many of their compounds, so one that has been made can seem unstable, most of all where that element is among its competing phases."], "values": {"mean_charges_e": {"Ca": 1.4, "Co": -0.15, "Rh": -0.37, "Ir": -0.81, "B": -0.07}, "mean_basin_volumes_Å3": {"Ca": 12.1, "Co": 13.0, "Rh": 16.6, "Ir": 19.0, "B": 8.7}}, "structure": {"cell": {"a": 5.455, "b": 9.386, "c": 11.213}, "sites": [["Ca", "8i", 0, 0, 0.3618], ["Co", "4a", 0, 0, 0], ["Rh", "8e", 0.25, 0.25, 0], ["Ir", "8f", 0.25, 0.25, 0.25], ["B", "16m", 0, 0.15, 0.1307]], "relaxed_in": "r²SCAN", "starting_structure": "a calculated one from the Open Quantum Materials Database"}, "ground_state": {"method": "r²SCAN", "program": "our DFT code", "energy_above_hull_meV_per_atom": 45, "magnetic_order": "none"}, "run_times": {"this_property": ["Our DFT code, r²SCAN single point with Bader charges (11 atoms, 9×9×9 k-mesh): 17 s on 16 vCPUs (AMD EPYC)."]}}